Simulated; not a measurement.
{"formula": "Sr2Mg12Pt7", "space_group": "P-6", "property": "plasma frequency and Fermi velocity", "method": {"name": "r²SCAN", "program": "The DFT code and BoltzTraP2 26.3.1", "known_error": "In our tests on 28 metals, its plasma frequencies missed the measured ones by 13% in the median and were mostly too high, most of all in the magnets Fe and FeSn, at 1.7 and 2.6 times the measured."}, "notes": ["BoltzTraP2 interpolated the bands from 1127 irreducible k-points. The sums over the Fermi surface are at 300 K, without spin–orbit coupling. The plasma frequency is Drude's, unscreened. All electrons are taken to have one mean free path λ, which isn't calculated. Correlations that make electrons heavier are left out."], "values": {"plasma_frequency_eV": 3.87, "rms_fermi_velocity_1e5_m_per_s": 5.93, "resistivity_times_mean_free_path_1e-16_ohm_m2": 20.8, "lowest_plasma_frequency_eV": 3.58, "highest_plasma_frequency_eV": 4.41, "resistivity_times_mean_free_path_along_best_axis_1e-16_ohm_m2": 15.8, "resistivity_times_mean_free_path_along_worst_axis_1e-16_ohm_m2": 24.6}, "structure": {"cell": {"a": 10.786, "c": 4.169}, "sites": [["Sr", "1a", 0, 0, 0], ["Sr", "1d", "1/3", "2/3", 0.5], ["Mg", "3j", 0.1009, 0.3876, 0], ["Mg", "3j", 0.3903, 0.2116, 0], ["Mg", "3k", 0.0525, 0.7632, 0.5], ["Mg", "3k", 0.5445, 0.1183, 0.5], ["Pt", "1e", "2/3", "1/3", 0], ["Pt", "3j", 0.0709, 0.6189, 0], ["Pt", "3k", 0.2577, 0.0441, 0.5]], "relaxed_in": "r²SCAN", "starting_structure": "a calculated one from the Alexandria database"}, "ground_state": {"method": "r²SCAN", "program": "dft", "energy_above_hull_meV_per_atom": 0, "magnetic_order": "none"}, "notes_on_the_results": {"notes": ["The plasma frequency is 3.58 eV in the ab plane and 4.41 along c, with a root mean square of 3.87. On their own k-mesh, these sums have 0.33 states per eV and atom at the Fermi level.", "The resistivity times λ is 24.6 × 10⁻¹⁶ Ω m² in the ab plane and 15.8 along c, with a harmonic mean of 20.8."]}, "run_times": {"this_property": ["r²SCAN single point with band energies, 10 runs (21 atoms, 160 k-points): from 22 s (bands at 30 k-points) to 2.6 min (bands at 320 k-points) on 16 vCPUs (AMD EPYC), summing to 15 min.", "BoltzTraP2, band interpolation and Boltzmann transport, 5 runs (21 atoms, 9 bands): from 4 s (30 irreducible k-points) to 15 s (1,127 irreducible k-points) on 4 vCPUs (AMD EPYC), summing to 44 s.", "Together these used 4.1 vCPU-hours."]}}